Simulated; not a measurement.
{"formula": "Cu14AuSn", "space_group": "Amm2", "property": "Mössbauer parameters", "of": {"nucleus": "197Au"}, "method": {"name": "r²SCAN", "program": "dft", "known_error": "Those of linear gold(I) were 11 to 38% too small, and those of square-planar gold(III) up to 1.9 mm/s off, most of all where the measured one is near zero."}, "notes": ["Spin–orbit coupling is left out, which can move the gradients at and beside Au and Sn. In our tests it moved some heavy elements' by next to nothing, and Bi's in Bi₂Se₃ by over half.", "The line was fitted to shifts from −1.47 to +2.45 mm/s, so one outside that range may be further off."], "structure": {"cell": {"a": 8.478, "b": 5.317, "c": 8.937}, "sites": [["Cu", "2a", 0, 0, 0], ["Cu", "2a", 0, 0, 0.4995], ["Cu", "4c", 0.24, 0, 0.1666], ["Cu", "4c", 0.2411, 0, 0.6671], ["Cu", "4d", 0, 0.2502, 0.2474], ["Cu", "4e", 0.5, 0.249, 0.0918], ["Cu", "8f", 0.2341, 0.2488, 0.9222], ["Au", "2b", 0.5, 0, 0.8424], ["Sn", "2b", 0.5, 0, 0.3422]], "relaxed_in": "r²SCAN", "starting_structure": "a calculated one from the Alexandria database"}, "values": {"sites": {"Au": {"isomer_shift_mm_per_s": null, "quadrupole_splitting_mm_per_s": -1.11, "Vzz_1e21_V_per_m2": -10.1, "asymmetry": 0.48, "Vzz_axis": "along c"}}}, "ground_state": {"method": "r²SCAN", "program": "dft", "energy_above_hull_meV_per_atom": 66, "magnetic_order": "none"}, "notes_on_the_results": {"notes": ["The parameters are for atoms at rest. Velocities are for the γ ray of 77.3 keV. The splitting has the sign of eQVzz, for the ground level's tabulated quadrupole moment Q of +547 mb (Stone, IAEA, INDC(NDS)-0833, 2021).", "At Au the isomer shift comes out as +2.63 mm/s.", "At Au, a coarser mesh of k-points changes the quadrupole splitting by 0.11 mm/s.", "By Löwdin's projections in the DFT code, Au's d orbitals hold 9.69 electrons, and dxy + dx²−y² − (dxz + dyz)/2 − dz² is −0.02, with z along the axis of Vzz. These counts move charge from anions to cations, so they compare only between sites with like neighbours, and to about 0.03 electron. A positive imbalance makes Vzz more positive, but uneven p orbitals, which aren't counted, often outweigh it.", "The isomer shift is against a source in Pt, from the density at the nucleus by a straight line that is fitted to the measured shifts of 12 sites. It misses those by nearly a fifth of their range, so the shift isn't given as a value."]}, "run_times": {"this_property": ["r²SCAN single point with electric field gradients (16 atoms, 1,008 k-points): 2.5 min on 4 vCPUs (Intel Xeon).", "r²SCAN single point with electric field gradients on a coarser k-mesh as a check (16 atoms, 500 k-points): 96 s on 4 vCPUs (Intel Xeon).", "r²SCAN single point (16 atoms, 1,024 k-points): 2.9 min on 16 vCPUs (Intel Xeon).", "Together these used 62 vCPU-minutes."]}}